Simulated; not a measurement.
{"subject": "Diffusion of one Ga adatom on bare cubic TaN(100), distorted", "series": ["Adatoms on bare cubic TaN(100), distorted, in which the adatom changes", "Ga adatoms on bare faces of compounds and semiconductors, in which the substrate changes"], "substrate": "The cell has Ta₄₈N₄₈ and one adatom, in 12.41 × 12.41 Å at 90°, and is 20.4 Å high. The slab was cut from the bulk crystal, with 3 atomic layers. The lowest is held at the bulk's places. The best arrangements from annealing with the learned potential PET-MAD-S were at most 0.01 eV lower in DFT. Its lattice constants are r²SCAN+rVV10's. Real cubic TaN has vacancies. This perfect, thin slab distorts, which in r²SCAN+rVV10 lifts one top N in four and lowers the energy by about 0.17 eV for each top Ta. That pattern is this cell's, not a measured one, and another functional or an adsorbate can change it. The clean slab was relaxed in each semilocal method, also from one random shake, which found nothing lower by over 0.02 eV.", "method": {"rev-vdW-DF2": "Plane-wave PAW in the DFT code, with a cutoff of 510 eV (the middle of a smooth one), 3 × 3 k-points centred on Γ, Gaussian smearing of 0.15 eV extrapolated to zero, and a dipole correction. Sites and saddles were run without spin, unless a test of each found a lower magnetic state. Each site and saddle is converged to 0.03 eV/Å on DFT's own forces, and each saddle's DFT curvature along its path is negative or nearly zero, unless a doubt says otherwise. Forces had an SCF tolerance of 1e-6 eV an atom, which is looser than the default. Each energy had the default, and the program's search for lower electronic states. In a magnetic slab that search keeps the order of the slab's moments.", "r²SCAN+rVV10": "Converged in the same way in the same cell, with a cutoff of 510 eV. Its points began at rev-vdW-DF2's, and it had no search of its own for other sites or paths.", "RPBE": "Converged in the same way in the same cell, with a cutoff of 510 eV. Its points began at rev-vdW-DF2's, and it had no search of its own for other sites or paths.", "search": "The learned potential PET-MAD-S v1.6.0 and then PET-OMAD-S v1.0.0, corrected to this case's 125 rev-vdW-DF2 points, proposed the structures. From 21 unlike places it found 4 sites and traced 6 paths between sites. Exchange with the surface's atoms isn't covered. Every energy here is DFT's, but which sites a saddle joins, and the stability of each point in other directions, rest on that corrected potential.", "left_out": "The energies have no zero-point or thermal part, and no spin–orbit coupling. The cell is neutral, and the surface has no defects but those named."}, "known_errors": ["Against 87 measured barriers on flat faces, mostly of metals, r²SCAN+rVV10's median error is 26% (0.08 eV), more often too high than too low, which misses our mark of 20%. Between cases that share an adatom or a substrate and differ by over 0.1 eV, it has the right order in 169 of 186 pairs, with a mean error of 47% of the mean difference. The measurements have errors too, and those of different laboratories sometimes differ severalfold. Only 9 of them aren't on metals (Ge(001), Si(001), TiO2(110), graphene), and there the median error is 31% (0.09 eV), or 26% in PBEsol.", "Against 26 measured adsorption energies of metal atoms, nearly all on metals, r²SCAN+rVV10's median error is 26% (0.53 eV; always guessing the measured median gives 15%), and it binds too strongly in 21. That misses our mark of 10%.", "A harder search from other starts, begun on another potential, was made for 19 random cases of this sort (4 slower ones, on the less symmetric faces above all, had not ended, and may do worse). It changed 1 of 18 barriers by over 0.03 eV (+0.12 eV), and 3 more had a value in only one of the searches. Rearranged structures are only met by chance, and it met one over 0.1 eV below the usual search's lowest in 4 of those cases. In one its lowest site was 0.1 eV (3%) lower.", "Thicker or wider slabs of this sort weren't tried with an adatom."], "meanings": "An adsorption energy is from the clean slab and the free atom, and is negative where the atom binds. A barrier for hopping is the highest saddle on the lowest route that was found from the adatom's lowest site to a copy of it, less that site's energy. A structure counts as rearranged, and not as a site, if an atom of the slab has left its place, or if the adatom lies over 2 Å below where it would touch the slab from above (by covalent radii).", "doubts": ["Some of these results are doubtful; see the notes after them."], "energies_eV": {"barrier for hopping, in the easiest direction": {"rev-vdW-DF2": 0.323, "r²SCAN+rVV10": 0.457, "RPBE": 0.346}, "barrier for hopping, in any other direction": {"rev-vdW-DF2": 0.396, "r²SCAN+rVV10": 0.562, "RPBE": 0.415}, "adsorption energy": {"rev-vdW-DF2": -2.555, "r²SCAN+rVV10": -2.829, "RPBE": -1.993}}, "agreement_between_methods": ["The barrier for hopping spans 0.134 eV among these 3 methods, or 36% of their mean size.", "The adsorption energy spans 0.836 eV among these 3 methods, or 34% of their mean size.", "They agree on the sign of each energy that more than one of them gives."], "rates_per_second": {"about": "At 25, 100, 250 and 400 °C, for crossing one copy of that saddle from the site that its barrier counts from, by transition-state theory with no tunnelling or recrossing. Every method takes rev-vdW-DF2's prefactors, which treat the adatom alone, on a held slab, as a quantum harmonic oscillator. The prefactors haven't been checked against measurements, and an error of 0.1 eV in a barrier changes a rate 49-fold at 25 °C and 5.6-fold at 400 °C.", "hopping, in the easiest direction": {"prefactor": "1.6e12, 1.6e12, 1.6e12, 1.6e12 (from vibrations of 2.1, 2.2 and 4.7 THz at the site, and 3.5 and 4.0 THz across the saddle)", "rev-vdW-DF2": "5.4e6, 6.8e7, 1.2e9, 5.9e9", "r²SCAN+rVV10": "2.9e4, 1.0e6, 6.2e7, 5.9e8", "RPBE": "2.2e6, 3.3e7, 7.2e8, 4.0e9", "fastest_over_slowest": "1.8e2, 65, 20, 10"}, "hopping, in any other direction": {"prefactor": "1.7e12, 1.7e12, 1.7e12, 1.7e12 (from vibrations of 2.1, 2.2 and 4.7 THz at the site, and 3.1 and 4.1 THz across the saddle)", "rev-vdW-DF2": "3.5e5, 7.7e6, 2.6e8, 1.9e9", "r²SCAN+rVV10": "5.4e2, 4.4e4, 6.6e6, 1.1e8", "RPBE": "1.7e5, 4.2e6, 1.7e8, 1.3e9", "fastest_over_slowest": "6.4e2, 1.7e2, 40, 17"}}, "routes_in_rev-vdW-DF2": {"barrier for hopping, in the easiest direction": "On the corrected potential the route has 2 moves, of 3.1 and 3.1 Å, and advances by (0.0, 6.2) Å.", "barrier for hopping, in any other direction": "On the corrected potential the route has 8 moves, of 3.1, 3.0, 3.1, 3.0, 3.1, 3.0, 3.1 and 3.0 Å, and advances by (-12.4, 0.0) Å."}, "sites_and_saddles_in_rev-vdW-DF2": {"lowest site": {"nearest_neighbours_A": "1 N at 2.13, 4 Ta at 3.05", "height_over_the_clean_slab's_outermost_atom_A": 1.61, "most_displaced_atom_of_the_slab": "N, by 0.22 Å", "adatom's_Bader_charge_e": -0.02, "adatom's_Hirshfeld_moment_muB": 0.0, "change_in_the_work_function_eV": 0.22, "atoms_around_the_adatom_A": "Ga 0.00 0.00 0.00; N -0.03 0.00 -2.13; Ta -1.72 1.49 -2.03; Ta -1.72 -1.49 -2.03; Ta 1.57 1.65 -2.03; Ta 1.57 -1.65 -2.03; N 3.04 0.00 -1.82; N -3.27 0.00 -1.70; N -0.08 3.13 -1.96; N -0.08 -3.13 -1.96"}, "saddle of the hop in the easiest direction": {"energy_over_the_lowest_site_eV": 0.323, "nearest_neighbours_A": "2 N at 2.62, 2 Ta at 2.77", "height_over_the_clean_slab's_outermost_atom_A": 1.74, "most_displaced_atom_of_the_slab": "N, by 0.17 Å", "adatom's_Bader_charge_e": 0.08, "adatom's_Hirshfeld_moment_muB": 0.0, "change_in_the_work_function_eV": 0.04, "adatom's_rough_share_of_the_motion_along_the_path": 0.96, "atoms_around_the_adatom_A": "Ga 0.00 0.00 0.00; N -0.01 -1.56 -2.10; N 0.01 1.56 -2.10; Ta -1.70 0.07 -2.18; Ta 1.71 -0.08 -2.18; N 3.10 1.56 -1.91; N -3.10 -1.56 -1.91; N 3.18 -1.57 -1.78; N -3.17 1.57 -1.78; Ta 1.64 -3.03 -2.23; Ta -1.64 3.04 -2.23"}, "saddle of the hop in another direction": {"energy_over_the_lowest_site_eV": 0.396, "nearest_neighbours_A": "1 N at 2.35, 1 N at 2.79, 2 Ta at 2.81", "height_over_the_clean_slab's_outermost_atom_A": 1.79, "most_displaced_atom_of_the_slab": "N, by 0.18 Å", "adatom's_Bader_charge_e": 0.08, "adatom's_Hirshfeld_moment_muB": 0.0, "change_in_the_work_function_eV": 0.11, "adatom's_rough_share_of_the_motion_along_the_path": 0.92, "atoms_around_the_adatom_A": "Ga 0.00 0.00 0.00; N 0.02 1.14 -2.06; N -0.04 -1.97 -1.97; Ta 1.60 -0.52 -2.25; Ta -1.63 -0.38 -2.26; Ta -1.51 2.72 -2.29; Ta 1.45 2.78 -2.27; N 3.11 1.14 -2.14; N -3.14 1.16 -2.12"}, "other site 1": {"energy_over_the_lowest_site_eV": 0.257, "nearest_neighbours_A": "1 N at 2.14, 3 Ta at 3.09, 1 Ta at 3.10", "height_over_the_clean_slab's_outermost_atom_A": 1.71, "most_displaced_atom_of_the_slab": "N, by 0.31 Å", "adatom's_Bader_charge_e": 0.0, "adatom's_Hirshfeld_moment_muB": 0.0, "change_in_the_work_function_eV": 0.22, "atoms_around_the_adatom_A": "Ga 0.00 0.00 0.00; N 0.00 0.01 -2.14; Ta 1.48 -1.66 -2.14; Ta -1.52 -1.62 -2.15; Ta 1.48 1.68 -2.14; Ta -1.52 1.63 -2.15; N -0.05 -3.14 -1.73; N -0.05 3.15 -1.73; N 3.08 0.01 -2.07; N -3.11 0.01 -2.09"}, "other site 2": {"energy_over_the_lowest_site_eV": 0.257, "nearest_neighbours_A": "1 N at 2.14, 2 Ta at 3.08, 2 Ta at 3.09", "height_over_the_clean_slab's_outermost_atom_A": 1.69, "most_displaced_atom_of_the_slab": "N, by 0.44 Å", "adatom's_Bader_charge_e": 0.0, "adatom's_Hirshfeld_moment_muB": 0.0, "change_in_the_work_function_eV": 0.23, "atoms_around_the_adatom_A": "Ga 0.00 0.00 0.00; N 0.00 0.00 -2.14; Ta -1.47 -1.67 -2.13; Ta -1.47 1.67 -2.13; Ta 1.53 1.62 -2.14; Ta 1.53 -1.62 -2.14; N 0.06 3.14 -1.73; N 0.06 -3.15 -1.73; N -3.08 0.00 -2.06; N 3.12 0.00 -2.08"}}, "clean_surface": {"work_function_eV": {"rev-vdW-DF2": 3.69, "r²SCAN+rVV10": 3.33, "RPBE": 3.24}, "top_layer's_d_band_centre_from_the_Fermi_level_eV": {"rev-vdW-DF2": {"Ta": 0.46}}, "largest_Hirshfeld_moment_of_an_atom_muB": {"rev-vdW-DF2": 0.0, "r²SCAN+rVV10": 0.34, "RPBE": 0.0}}, "free_atom": {"moment_muB": {"rev-vdW-DF2": 1.0, "r²SCAN+rVV10": 1.0, "RPBE": 1.0}}, "notes_on_the_results": {"doubts": ["The clean slab is magnetic in r²SCAN+rVV10 (up to 0.34 μB on an atom), but not in rev-vdW-DF2 and RPBE. That magnetism may be an error of the functional, which its values then carry."]}, "run_times": ["r²SCAN+rVV10 relaxation of a clean slab (96 atoms): 7,028 s on 16 vCPUs (AMD EPYC).", "rev-vdW-DF2 relaxation of a clean slab, 2 runs (96 atoms): 578 to 790 s each on 16 vCPUs (AMD EPYC).", "search for sites and paths on the learned potential PET-MAD-S v1.6.0 (97 atoms): 413 s on 8 vCPUs (AMD EPYC).", "rev-vdW-DF2 single points that steer the search in the DFT code, 8 runs (97 atoms): 12 to 33 s each on one H100.", "search for sites and paths on the learned potential PET-OMAD-S v1.0.0, corrected to the DFT points so far, 9 runs (97 atoms): 199 to 542 s each on 8 vCPUs (AMD EPYC, Intel Xeon).", "rev-vdW-DF2 points that settle a minimum, and its search for lower states, in the DFT code, 4 runs (97 atoms): 54 to 101 s each on one H100.", "rev-vdW-DF2 points that settle a saddle, and its search for lower states, in the DFT code, 11 runs (97 atoms): 73 to 141 s each on one H100.", "rev-vdW-DF2 single point of a clean slab, with the search for lower states, in the DFT code (96 atoms): 542 s on 16 vCPUs (AMD EPYC).", "rev-vdW-DF2 states of a free atom in the DFT code (1 atoms): 200 s on 8 vCPUs (AMD EPYC).", "rev-vdW-DF2 single points for the adatom's vibrations in the DFT code, 3 runs (97 atoms): 30 to 46 s each on one H100.", "r²SCAN+rVV10 single point of a clean slab, with the search for lower states, in the DFT code (96 atoms): 89 s on one H100.", "r²SCAN+rVV10 states of a free atom in the DFT code (1 atoms): 92 s on 8 vCPUs (AMD EPYC).", "r²SCAN+rVV10 points that settle a minimum, and its search for lower states, in the DFT code, 3 runs (97 atoms): 196 to 233 s each on one H100.", "r²SCAN+rVV10 points that settle a saddle, and its search for lower states, in the DFT code, 4 runs (97 atoms): 164 to 223 s each on one H100.", "RPBE relaxation of a clean slab, 2 runs (96 atoms): 728 to 980 s each on 16 vCPUs (AMD EPYC).", "RPBE single point of a clean slab, with the search for lower states, in the DFT code (96 atoms): 894 s on 16 vCPUs (AMD EPYC).", "RPBE states of a free atom in the DFT code (1 atoms): 120 s on 8 vCPUs (Intel Xeon).", "RPBE points that settle a minimum, and its search for lower states, in the DFT code, 3 runs (97 atoms): 76 to 85 s each on one H100.", "RPBE points that settle a saddle, and its search for lower states, in the DFT code, 4 runs (97 atoms): 81 to 101 s each on one H100."]}